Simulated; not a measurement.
{"formula": "CsAlAs2O7", "space_group": "P-1", "property": "spin–orbit splittings at the band edges", "method": {"name": "r²SCAN with spin–orbit coupling", "program": "dft", "known_error": "In our tests on 11 semiconductors with no atom heavier than tellurium, r²SCAN's split-off energies were typically 5% under the measured ones (in Carrier and Wei, arXiv:cond-mat/0403409), while its gaps are usually too narrow, and its spin splittings have had only one test against measurement (Sakano et al., arXiv:1205.3005)."}, "notes": ["The bands, and so the gap, were made self-consistent with spin–orbit coupling, with no atom moved.", "The crystal has an inversion, which with time reversal keeps every level twofold, so no band's spins are split.", "Coordinates of k are in the reciprocal axes of the conventional cell.", "The remaining notes are on the crystal's structure and ground state.", "The gap in r²SCAN is typically 20 to 30% too narrow, by our tests."], "values": {"r²SCAN_gap_without_the_coupling_eV": 4.2, "r²SCAN_gap_with_the_coupling_eV": 4.2, "valence_top_at": "near k = (0.19, −0.02, 0.4)", "conduction_bottom_at": "Γ", "valence_spin_splitting_meV": 0, "valence_spin_splitting_coefficient_α_eV_Å": 0, "conduction_spin_splitting_meV": 0, "conduction_spin_splitting_coefficient_α_eV_Å": 0}, "structure": {"cell": {"a": 6.333, "b": 6.413, "c": 8.464, "alpha": 97.22, "beta": 102.34, "gamma": 102.35}, "sites": [["Cs", "1a", 0, 0, 0], ["Cs", "1b", 0, 0, 0.5], ["Al", "2i", 0.3716, 0.6758, 0.2343], ["As", "2i", 0.1852, 0.4792, 0.8198], ["As", "2i", 0.4954, 0.2349, 0.3365], ["O", "2i", 0.0794, 0.6569, 0.2623], ["O", "2i", 0.2302, 0.6595, 0.6802], ["O", "2i", 0.2398, 0.6338, 0.0025], ["O", "2i", 0.3336, 0.3737, 0.2337], ["O", "2i", 0.3389, 0.2996, 0.8028], ["O", "2i", 0.4142, 0.9799, 0.237], ["O", "2i", 0.4974, 0.2588, 0.5337]], "relaxed_in": "r²SCAN", "starting_structure": "a guess, made by putting other elements into another crystal's structure, and relaxing or resizing it with learned potentials"}, "ground_state": {"method": "r²SCAN", "program": "dft", "energy_above_hull_meV_per_atom": 0, "magnetic_order": "none"}, "notes_on_the_results": {"notes": ["Without the coupling, neither edge is a threefold level that lies clear of the other bands, so no split-off energy is given."]}, "run_times": {"this_property": ["r²SCAN+SOC single point with band energies (22 atoms, 30 k-points, with a search for the band edges over many further k-points): 26 s on 16 vCPUs (Intel Xeon)."]}}